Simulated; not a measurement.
{"formula": "Mg2GeO4", "space_group": "Fd-3m", "property": "core-level binding energy in X-ray photoemission", "of": {"line": "Ge 3d5/2"}, "method": {"name": "HSE06 without the valence electrons' spin–orbit coupling, with a core electron taken out of one atom in a supercell of 112 atoms, and the valence electrons relaxed (ΔSCF)", "program": "dft", "known_error": "In our tests without moments, this calculation in HSE06 put 15 measured lines of elements past Ti too low by 0.4 to 2.8 eV, so only differences between one element's crystals should be set against measurements."}, "notes": ["The hole leaves the supercell charged. The DFT code adds 0.63 eV for its periodic images, with the electrons' permittivity of 3.2 that it gives in r²SCAN.", "Counted from the valence band's top, an energy tells as much of that top as of the atom's charge, and a spectrum that is counted from the Fermi level would lie higher.", "The energies are the calculation's own, with no measured line to set their scale. In the supercell, the DFT code's search for a lower state of the electrons was off. Satellites, vibrations and surfaces are left out.", "The remaining notes are on the crystal's structure and ground state.", "The measured crystal that matches it was made under high pressure, and may be only metastable at normal pressure.", "The gap in r²SCAN is typically 20 to 30% too narrow, by our tests."], "caution": "The crystal's structure or ground state is in some doubt; see the notes after the results.", "values": {"binding_energy_from_the_valence_band_top_eV": 28.38, "counted_from": "the valence band's top"}, "structure": {"origin_choice": 2, "cell": {"a": 8.248}, "sites": [["Mg", "16c", 0, 0, 0], ["Ge", "8b", 0.375, 0.375, 0.375], ["O", "32e", 0.2502, 0.2502, 0.2502]], "relaxed_in": "r²SCAN", "starting_structure": "a measured one from the Crystallography Open Database"}, "ground_state": {"method": "r²SCAN", "program": "dft", "energy_above_hull_meV_per_atom": 0, "magnetic_order": "none"}, "notes_on_the_results": {"notes": ["The same calculation in plain r²SCAN gives 30.00 eV. Part of that difference is the core's own, and alike in all of the element's crystals.", "The remaining notes are on the crystal's structure and ground state.", "Learned potentials relaxed some other structures of this formula and put them higher, and DFT didn't calculate them, so one may still be lower."]}, "run_times": {"this_property": ["HSE06 single point (14 atoms, 32 k-points): 9 s on 16 vCPUs (AMD EPYC).", "r²SCAN DFPT permittivity and Born charges with their ground state (14 atoms, 4×4×4 k-mesh, 4×4×4 k-mesh for the field's response in a reduced basis): 2.2 min on 4 vCPUs (Intel Xeon).", "pydefect, image-charge correction: 2 s on 4 vCPUs (AMD EPYC).", "HSE06 ΔSCF core-level binding energy from a ground state and a spin-polarised core-hole run (112 atoms, 4 k-points): 7.7 min on 32 vCPUs (AMD EPYC).", "r²SCAN single point (14 atoms, 32 k-points): 2 s on 4 vCPUs (AMD EPYC).", "r²SCAN ΔSCF core-level binding energy from a ground state and a spin-polarised core-hole run (112 atoms, 4 k-points): 30 s on 16 vCPUs (AMD EPYC).", "Together these used 4.4 vCPU-hours."]}}